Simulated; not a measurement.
{"formula": "HoIr", "space_group": "Pm-3m", "property": "relaxed structure and ground state", "method": {"name": "PBEsol", "program": "our DFT code", "in_general": "The crystal is relaxed with density functional theory in our DFT code, a plane-wave PAW code, using PBEsol, a GGA functional, with spin. DFT starts from a learned potential's guess (PET-MAD or PET-OMat) where that lies near the starting structure, and from the starting structure too where the guess goes far. A few collinear magnetic orders are tried wherever a moment survives, and the relaxation keeps the starting symmetry unless such an order lowers it. All this is at 0 K, for perfectly ordered crystals, without zero-point energy, spin–orbit coupling, a Hubbard U or long-range dispersion forces.", "caveats": ["Holding 4f in the core can leave false steps in formation energy against La and Lu, which keep it in the valence. We haven't measured them in PBEsol. A frozen 4f shell overstates the lanthanides' contraction. In our r²SCAN tests against measured cells, insulators' volumes were typically 2% too large with Pr or Nd and 1 to 2% too small with Dy to Tm, against 0.5% too large with Y, La or Lu.", "Our PAW files hold the 4f electrons of Ho in the core, as those of a trivalent ion, so its 4f moments and levels are left out unless a method treats that shell by name."]}, "notes": ["Ho is calculated as trivalent, with its 4f electrons held in the core, so their moment and levels are left out. Its PAW file is pslibrary's, regenerated by Quantum ESPRESSO 7.5's atomic code with an added f projector that was set by agreement with VASP.", "Holding 4f in the core can leave false steps in formation energy against La and Lu, which keep it in the valence. We haven't measured them in PBEsol. A frozen 4f shell overstates the lanthanides' contraction. In our r²SCAN tests against measured cells, insulators' volumes were typically 2% too large with Pr or Nd and 1 to 2% too small with Dy to Tm, against 0.5% too large with Y, La or Lu."], "values": {"volume_Å3_per_atom": 18.97, "density_g_per_cm3": 15.63, "formation_energy_eV_per_atom": -0.816, "band_gap_eV": 0.0, "magnetic_order_without_4f_moments": "none"}, "structure": {"cell": {"a": 3.36}, "sites": [["Ho", "1a", 0, 0, 0], ["Ir", "1b", 0.5, 0.5, 0.5]], "relaxed_in": "PBEsol", "starting_structure": "a measured one from the Crystallography Open Database", "before_relaxation": {"space_group": "Pm-3m", "cell": {"a": 3.383}, "sites": [["Ho", "1a", 0, 0, 0], ["Ir", "1b", 0.5, 0.5, 0.5]]}}, "measured": ["Measured at an unlisted temperature: a = 3.383 Å (Acta Crystallographica 18, 837, 1965; COD 2310186). The relaxed volume is 2.0% smaller."], "notes_on_the_results": {"notes": ["Relaxed HoIr: space group Pm-3m, 2 atoms in the primitive cell, 18.97 Å³ per atom, 15.63 g/cm³", "Neighbours: Ho has 8 Ir at 2.91 Å and 6 Ho at 3.36 Å. Ir has 8 Ho at 2.91 Å and 6 Ir at 3.36 Å.", "Formation energy: −0.816 eV per atom, from hcp Ho (space group P6_3/mmc) and fcc Ir (space group Fm-3m).", "Magnetism: no moments. No lower state came from starting with parallel spins. The first, coarse run had moments, which died in the relaxation. Ho's 4f moment is left out, since its 4f electrons are held in the core.", "Band gap (PBEsol): none, so it is a metal. The density of states at the Fermi level, averaged over about 0.1 eV, is 0.42 per eV per atom."]}, "run_times": {"this_calculation": ["Our DFT code, PBEsol single point, 4 runs (2 atoms): from 1 s (1,458 k-points, light settings) to 2 s (1,458 k-points, spin-polarised, light settings) on 4 vCPUs (AMD EPYC), summing to 6 s.", "Our DFT code, PBEsol relaxation, 3 runs (2 atoms): from 6 s (5,488 k-points, 4 steps) to 16 s (2,916 k-points, spin-polarised, 7 steps) on 4 vCPUs (AMD EPYC), summing to 38 s.", "Our DFT code, PBEsol single point with band energies (2 atoms, 1,024 k-points, bands at 190 k-points): 2 s on 4 vCPUs (AMD EPYC).", "Together these used 3.1 vCPU-minutes."]}}